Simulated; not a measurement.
{"material": "NbC on InAlAs₂(110)", "family": "semiconductors under one contact", "design": {"semiconductor": "InAlAs2", "face": "(110)", "contact": "NbC"}, "name": "NbC on InAlAs₂(110)", "semiconductor": "InAlAs2", "semiconductor_face": "(110)", "contact": "NbC", "contact_structure": "rock salt", "contact_space_group": "Fm-3m", "spin": "none, so any magnetic order is left out", "terminating_element": null, "segregated_element": null, "method": "Periodic cells of alternating semiconductor and contact, each with two interfaces and its own orientation of the contact, which takes the strain. The learned potential PET-MAD chose each cell's endings and arrangement. Our DFT code then relaxed all but the semiconductor's middle in r²SCAN (PAW, 480 eV). A barrier joins r²SCAN's Fermi level to the bulk's HSE06 band edges through the electrostatic potential in that middle, with spin–orbit coupling in the valence edge. It and the interface energy are means of the cell's two interfaces. The interface energy is against the bulk semiconductor and the strained contact, whose strain energy is the learned potential's, at the chemical potentials given, which are in the middle of any range that is left free, and against the pure element for any added atoms. That with no reservoir has each cell at the potentials that favour it least, of those that the two crystals allow with the difference between the two mixed elements held as given. A relaxation has settled once its forces are under 0.12 eV/Å and the next step promises under 0.03 eV, or once they are under 0.35 eV/Å and two steps have gained under 0.03 eV.", "check_against_measurements": {"summary": "The calculated electron barriers were compared with 84 published values, for cleanly laid metals and a few silicides on 16 semiconductors, and their difference between two semiconductors under one contact was 0.42 eV off (root mean square), or 0.38 eV without two partly finished cases. Diamond, SiC, GaN and ZnO were then set aside, as their barriers had been 0.6 to 1.2 eV off in separate checks of changing the contact, and on the other eleven it was 0.30 eV off, against 0.58 eV for predicting none, with barriers that were 0.16 eV too low on average, and nearly 0.4 eV on ZnS, ZnTe and CdTe. The difference between two contacts on one III–V crystal was worse than predicting none, and so was that between two nitrides or other such compounds on Si or Ge. On Ge, counting a later comparison, six of the seven contacts that were calculated under 0.35 eV measure 0.49 to 0.60. The ordered alloys, InAs, GaSb, AlSb, AlP, BP, BAs, BeTe, CdSe, the polar faces of CdS, compound contacts on any of these but Si and Ge, hole barriers, interface energies and the effect of changing the face are unchecked.", "properties": {"electron barrier": {"bar": "missed, with an error in a change of 0.42 eV, against a bar of 0.40 and 1.50 for predicting no change, once two partly finished cases are counted", "least_change_taken_as_resolved": "0.45 eV"}}, "failed": {"a barrier's change between two contacts on one III–V crystal": "an error in a change of 0.22 eV, against a bar of 0.40 and 0.17 for predicting no change", "a barrier's change between two nitrides or other such compounds on Si or Ge": "an error in a change of 0.36 eV, against a bar of 0.40 and 0.26 for predicting no change"}}, "notes": ["with one cell, the barrier is that of the arrangement found, and another search could give a different one", "arsenic's chemical potential is against its layers as r²SCAN relaxed them, which lie much further apart than in grey arsenic", "every interface is clean and at 0 K; the search lets the outer 3 to 4 Å of each crystal mix, which for a reactive metal can take up most or all of the contact, as that may be only 11 Å thick", "the search is short and can miss the lowest arrangement, and the barriers have no image lowering or band bending", "the k-mesh is shifted to leave out the zone's centre, so states at a band's very edge aren't sampled; a negative barrier means that the Fermi level lies in the band, and its size is rough", "VASP supplied the band edges' small steps from the k-mesh to the true extrema, and the spin–orbit shift", "the two mixed elements' chemical potentials differ as the energies of formation of InAs and AlAs do, or as nearly as the contact allows", "InAlAs₂ is an ordered crystal, which stands for the alloy with equal parts"], "caution": "Some of these results are doubtful; see the notes after them.", "electron_barrier_eV": 0.15, "hole_barrier_eV": 1.21, "hse06_band_gap_eV": 1.36, "interface_energy_J_per_m2": 0.79, "interface_energy_with_no_reservoir_J_per_m2": 1.54, "values_are": "means over the cells", "cells_without_a_result": 0, "barrier_standard_error_eV": 0.14, "barrier_standard_error_is": "from the 0.14 eV by which such a contact's cells usually scatter", "chemical_potentials_against_the_elements_eV": {"In": -0.37, "Al": -0.85, "As": -0.37, "Nb": -0.69, "C": -0.69}, "cells": [{"contact_face": "(111)", "contact_strains_percent": [4.7, -2.1], "area_angstrom2": 98.1, "formula": "C55Al24As56In28Nb66", "electron_barrier_eV": 0.15, "hole_barrier_eV": 1.21, "interface_energy_J_per_m2": 0.79, "rough_electron_barriers_at_the_semiconductors_upper_and_lower_faces_from_the_field_in_its_middle_eV": [0.22, 0.09], "k_mesh": [4, 2, 1], "largest_force_eV_per_angstrom": 0.1, "relaxation_settled": true, "thickest_mixed_layer_angstrom": 0.0, "contact_atoms": 121, "contact_atoms_over_3.6_angstrom_from_the_semiconductors": 88, "structure_from_the_learned_potential": {"lattice_angstrom": [[8.311, 0.0, 0.0], [0.0, 11.803, 0.0], [3.603, 1.651, 42.517]], "species": ["Nb", "Nb", "Nb", "Nb", "Nb", "Nb", "Nb", "Nb", "Nb", "Nb", "Nb", "C", "C", "C", "C", "C", "C", "C", "C", "C", "C", "C", "Nb", "Nb", "Nb", "Nb", "Nb", "Nb", "Nb", "Nb", "Nb", "Nb", "Nb", "As", "As", "As", "As", "As", "As", "In", "In", "In", "In", "Al", "Al", "Al", "Al", "As", "As", "As", "As", "As", "As", "As", "In", "As", "In", "In", "In", "Al", "Al", "Al", "Al", "As", "As", "As", "As", "As", "As", "As", "As", "In", "In", "In", "In", "Al", "As", "Al", "As", "Al", "As", "Al", "As", "As", "As", "As", "As", "In", "In", "In", "In", "Al", "As", "Al", "As", "Al", "As", "Al", "As", "As", "As", "As", "As", "In", "In", "In", "In", "Al", "As", "Al", "As", "Al", "As", "Al", "As", "As", "As", "As", "In", "In", "In", "As", "In", "As", "Al", "As", "Al", "Al", "As", "As", "Al", "In", "In", "In", "In", "As", "As", "As", "As", "As", "As", "Nb", "Nb", "Nb", "Nb", "Nb", "Nb", "Nb", "Nb", "Nb", "Nb", "Nb", "C", "C", "C", "C", "C", "C", "C", "C", "C", "C", "C", "Nb", "Nb", "Nb", "Nb", "Nb", "Nb", "Nb", "Nb", "Nb", "Nb", "Nb", "C", "C", "C", "C", "C", "C", "C", "C", "C", "C", "C", "Nb", "Nb", "Nb", "Nb", "Nb", "Nb", "Nb", "Nb", "Nb", "Nb", "Nb", "C", "C", "C", "C", "C", "C", "C", "C", "C", "C", "C", "Nb", "Nb", "Nb", "Nb", "Nb", "Nb", "Nb", "Nb", "Nb", "Nb", "Nb", "C", "C", "C", "C", "C", "C", "C", "C", "C", "C", "C"], "cartesian_positions_angstrom": [[5.898, 0.205, -18.474], [3.599, 2.337, -18.454], [8.213, 9.855, -18.455], [1.349, 4.478, -18.437], [7.404, 6.609, -18.423], [0.598, 1.296, -18.43], [4.411, 5.581, -18.414], [5.13, 8.753, -18.416], [2.882, 10.914, -18.418], [2.148, 7.7, -18.401], [6.652, 3.452, -18.396], [6.394, 10.21, -17.208], [4.081, 0.53, -17.182], [1.102, 11.264, -17.139], [7.147, 1.646, -17.139], [7.857, 4.836, -17.123], [0.395, 8.085, -17.126], [1.839, 2.689, -17.121], [3.39, 9.121, -17.099], [2.603, 5.912, -17.086], [5.644, 6.992, -17.072], [4.881, 3.79, -17.077], [5.334, 1.916, -16.081], [6.941, 8.492, -16.061], [3.113, 4.15, -16.022], [0.771, 6.241, -16.02], [7.629, 11.612, -16.011], [0.077, 3.114, -15.949], [2.317, 0.865, -15.932], [4.65, 10.599, -15.916], [1.674, 9.517, -15.894], [3.865, 7.308, -15.873], [6.116, 5.243, -15.8], [4.145, 0.666, -14.049], [6.566, 10.214, -13.952], [0.842, 11.217, -13.909], [3.688, 9.229, -13.874], [4.088, 5.109, -13.848], [8.083, 4.992, -13.825], [6.748, 2.365, -13.674], [1.387, 7.774, -13.668], [5.912, 7.482, -13.659], [1.944, 2.755, -13.623], [4.259, 0.279, -11.562], [0.29, 11.888, -11.479], [4.028, 5.769, -11.393], [8.174, 5.673, -11.318], [6.48, 1.372, -11.329], [1.9, 7.034, -11.271], [2.195, 1.629, -11.284], [6.131, 7.028, -11.184], [4.144, 10.518, -9.551], [0.065, 10.463, -9.458], [4.138, 4.498, -9.294], [6.232, 8.959, -9.4], [8.262, 4.488, -9.205], [2.108, 8.856, -9.37], [6.218, 2.921, -9.232], [2.052, 2.998, -9.114], [4.15, 11.735, -7.32], [8.307, 11.757, -7.294], [4.188, 5.928, -7.26], [8.303, 5.964, -7.231], [6.237, 7.325, -7.316], [2.106, 7.266, -7.285], [6.216, 1.271, -7.238], [2.076, 1.265, -7.209], [8.311, 10.455, -5.194], [8.311, 4.554, -5.194], [4.156, 10.455, -5.194], [4.156, 4.554, -5.194], [6.233, 8.852, -5.194], [6.233, 2.951, -5.194], [2.078, 8.852, -5.194], [2.078, 2.951, -5.194], [8.311, 0.0, -3.117], [6.233, 7.249, -3.117], [8.311, 5.901, -3.117], [6.233, 1.348, -3.117], [4.156, 0.0, -3.117], [2.078, 7.249, -3.117], [4.156, 5.901, -3.117], [2.078, 1.348, -3.117], [8.311, 10.455, -1.039], [8.311, 4.554, -1.039], [4.156, 10.455, -1.039], [4.156, 4.554, -1.039], [6.233, 8.852, -1.039], [6.233, 2.951, -1.039], [2.078, 8.852, -1.039], [2.078, 2.951, -1.039], [8.311, 0.0, 1.039], [6.233, 7.249, 1.039], [8.311, 5.901, 1.039], [6.233, 1.348, 1.039], [4.156, 0.0, 1.039], [2.078, 7.249, 1.039], [4.156, 5.901, 1.039], [2.078, 1.348, 1.039], [8.311, 10.455, 3.117], [8.311, 4.554, 3.117], [4.156, 10.455, 3.117], [4.156, 4.554, 3.117], [6.233, 8.852, 3.117], [6.233, 2.951, 3.117], [2.078, 8.852, 3.117], [2.078, 2.951, 3.117], [8.311, 0.0, 5.194], [6.233, 7.249, 5.194], [8.311, 5.901, 5.194], [6.233, 1.348, 5.194], [4.156, 0.0, 5.194], [2.078, 7.249, 5.194], [4.156, 5.901, 5.194], [2.078, 1.348, 5.194], [0.035, 10.339, 7.171], [4.092, 10.472, 7.292], [4.201, 4.532, 7.323], [6.18, 8.926, 7.159], [2.002, 3.08, 7.206], [2.106, 8.81, 7.228], [8.276, 4.713, 7.431], [6.318, 2.981, 7.272], [6.309, 1.041, 9.12], [0.105, 11.548, 9.259], [1.945, 1.366, 9.188], [4.237, 6.042, 9.271], [4.044, 11.875, 9.334], [2.121, 7.239, 9.304], [6.18, 7.539, 9.329], [8.202, 6.091, 9.649], [6.045, 9.128, 11.513], [2.713, 8.428, 11.526], [1.486, 2.201, 11.58], [6.588, 1.431, 11.597], [0.466, 10.543, 11.708], [4.377, 5.586, 11.758], [7.655, 4.174, 11.772], [4.194, 3.004, 11.85], [3.748, 11.503, 11.85], [8.202, 7.155, 12.042], [5.671, 4.36, 13.782], [1.87, 11.851, 13.774], [4.167, 9.752, 13.826], [1.062, 8.676, 13.857], [7.202, 10.845, 13.852], [4.843, 1.163, 13.873], [0.34, 5.429, 13.93], [3.408, 6.524, 13.941], [7.971, 2.336, 13.93], [2.687, 3.33, 14.0], [6.451, 7.58, 13.954], [2.372, 10.111, 14.955], [0.1, 0.461, 14.967], [5.389, 11.169, 14.98], [6.143, 2.595, 14.993], [3.107, 1.508, 15.017], [1.615, 6.9, 15.03], [6.912, 5.787, 15.029], [4.615, 7.945, 15.02], [7.634, 9.05, 15.021], [3.916, 4.756, 15.052], [0.879, 3.667, 15.098], [3.598, 11.521, 16.286], [6.634, 0.812, 16.293], [0.593, 10.482, 16.298], [1.352, 1.84, 16.313], [2.845, 8.351, 16.318], [5.14, 6.157, 16.326], [5.849, 9.391, 16.31], [4.399, 2.964, 16.345], [7.378, 4.007, 16.345], [2.107, 5.115, 16.357], [8.165, 7.26, 16.354], [4.091, 9.747, 17.632], [1.063, 8.684, 17.631], [6.361, 7.608, 17.639], [4.847, 1.14, 17.618], [1.831, 11.872, 17.629], [7.115, 10.814, 17.611], [5.598, 4.377, 17.652], [2.585, 3.297, 17.637], [7.868, 2.216, 17.634], [3.346, 6.54, 17.639], [0.313, 5.453, 17.643], [3.068, 1.516, 18.924], [0.041, 0.44, 18.922], [5.336, 11.174, 18.919], [3.822, 4.736, 18.947], [0.798, 3.663, 18.931], [6.082, 2.583, 18.933], [4.577, 7.952, 18.932], [1.556, 6.885, 18.936], [6.844, 5.808, 18.933], [2.307, 10.092, 18.923], [7.597, 9.034, 18.936], [3.541, 11.514, 20.207], [0.52, 10.445, 20.207], [5.804, 9.374, 20.208], [4.29, 2.932, 20.211], [1.271, 1.859, 20.204], [6.561, 0.779, 20.205], [5.047, 6.16, 20.217], [2.021, 5.086, 20.212], [7.314, 4.007, 20.21], [2.785, 8.299, 20.212], [8.068, 7.233, 20.21], [2.491, 3.291, 21.487], [7.786, 2.211, 21.471], [4.77, 1.148, 21.481], [3.249, 6.511, 21.493], [0.222, 5.439, 21.494], [5.525, 4.362, 21.484], [4.011, 9.725, 21.486], [0.998, 8.663, 21.486], [6.279, 7.583, 21.497], [1.742, 11.868, 21.476], [7.038, 10.794, 21.489], [2.986, 1.49, 22.771], [-0.041, 0.409, 22.78], [5.262, 11.131, 22.774], [3.724, 4.713, 22.784], [0.703, 3.65, 22.778], [6.0, 2.554, 22.781], [4.493, 7.937, 22.798], [1.462, 6.864, 22.789], [6.754, 5.801, 22.796], [2.23, 10.076, 22.789], [7.522, 8.994, 22.785]]}, "structure_relaxed_in_r2scan": {"lattice_angstrom": [[8.311, 0.0, 0.0], [0.0, 11.803, 0.0], [3.694, 1.663, 42.552]], "species": ["Nb", "Nb", "Nb", "Nb", "Nb", "Nb", "Nb", "Nb", "Nb", "Nb", "Nb", "C", "C", "C", "C", "C", "C", "C", "C", "C", "C", "C", "Nb", "Nb", "Nb", "Nb", "Nb", "Nb", "Nb", "Nb", "Nb", "Nb", "Nb", "As", "As", "As", "As", "As", "As", "In", "In", "In", "In", "Al", "Al", "Al", "Al", "As", "As", "As", "As", "As", "As", "As", "In", "As", "In", "In", "In", "Al", "Al", "Al", "Al", "As", "As", "As", "As", "As", "As", "As", "As", "In", "In", "In", "In", "Al", "As", "Al", "As", "Al", "As", "Al", "As", "As", "As", "As", "As", "In", "In", "In", "In", "Al", "As", "Al", "As", "Al", "As", "Al", "As", "As", "As", "As", "As", "In", "In", "In", "In", "Al", "As", "Al", "As", "Al", "As", "Al", "As", "As", "As", "As", "In", "In", "In", "As", "In", "As", "Al", "As", "Al", "Al", "As", "As", "Al", "In", "In", "In", "In", "As", "As", "As", "As", "As", "As", "Nb", "Nb", "Nb", "Nb", "Nb", "Nb", "Nb", "Nb", "Nb", "Nb", "Nb", "C", "C", "C", "C", "C", "C", "C", "C", "C", "C", "C", "Nb", "Nb", "Nb", "Nb", "Nb", "Nb", "Nb", "Nb", "Nb", "Nb", "Nb", "C", "C", "C", "C", "C", "C", "C", "C", "C", "C", "C", "Nb", "Nb", "Nb", "Nb", "Nb", "Nb", "Nb", "Nb", "Nb", "Nb", "Nb", "C", "C", "C", "C", "C", "C", "C", "C", "C", "C", "C", "Nb", "Nb", "Nb", "Nb", "Nb", "Nb", "Nb", "Nb", "Nb", "Nb", "Nb", "C", "C", "C", "C", "C", "C", "C", "C", "C", "C", "C"], "cartesian_positions_angstrom": [[5.885, 0.196, -18.48], [3.592, 2.326, -18.458], [8.172, 9.858, -18.466], [1.345, 4.492, -18.454], [7.388, 6.644, -18.422], [0.576, 1.301, -18.432], [4.374, 5.582, -18.44], [5.122, 8.783, -18.449], [2.858, 10.934, -18.434], [2.083, 7.681, -18.423], [6.615, 3.451, -18.419], [6.388, 10.22, -17.215], [4.073, 0.531, -17.189], [1.09, 11.275, -17.172], [7.135, 1.653, -17.16], [7.856, 4.828, -17.134], [0.358, 8.086, -17.15], [1.831, 2.704, -17.161], [3.359, 9.138, -17.148], [2.577, 5.92, -17.127], [5.627, 7.006, -17.132], [4.847, 3.781, -17.132], [5.334, 1.944, -16.077], [6.922, 8.502, -16.065], [3.091, 4.153, -16.039], [0.778, 6.261, -16.013], [7.623, 11.618, -16.038], [0.074, 3.104, -15.952], [2.311, 0.893, -15.959], [4.659, 10.606, -15.956], [1.633, 9.519, -15.938], [3.85, 7.318, -15.951], [6.083, 5.228, -15.864], [4.168, 0.617, -14.07], [6.672, 10.22, -13.924], [0.822, 11.267, -13.91], [3.701, 9.219, -13.914], [4.158, 5.01, -13.805], [8.146, 4.962, -13.831], [6.526, 2.621, -13.646], [1.465, 7.758, -13.685], [5.903, 7.452, -13.687], [2.022, 2.764, -13.646], [4.263, 0.328, -11.582], [0.247, 11.908, -11.538], [4.035, 5.732, -11.39], [8.182, 5.669, -11.335], [6.464, 1.424, -11.356], [1.918, 7.01, -11.27], [2.168, 1.622, -11.298], [6.133, 7.004, -11.198], [4.155, 10.54, -9.561], [0.059, 10.484, -9.477], [4.143, 4.492, -9.26], [6.235, 8.956, -9.443], [8.262, 4.49, -9.2], [2.109, 8.872, -9.41], [6.223, 2.914, -9.231], [2.048, 2.994, -9.128], [4.154, 11.738, -7.329], [8.312, 11.751, -7.308], [4.187, 5.941, -7.261], [8.306, 5.972, -7.242], [6.24, 7.341, -7.323], [2.105, 7.29, -7.298], [6.224, 1.272, -7.227], [2.078, 1.27, -7.207], [8.311, 10.455, -5.194], [8.311, 4.554, -5.194], [4.156, 10.455, -5.194], [4.156, 4.554, -5.194], [6.233, 8.852, -5.194], [6.233, 2.951, -5.194], [2.078, 8.852, -5.194], [2.078, 2.951, -5.194], [8.311, 0.0, -3.117], [6.233, 7.249, -3.117], [8.311, 5.901, -3.117], [6.233, 1.348, -3.117], [4.156, 0.0, -3.117], [2.078, 7.249, -3.117], [4.156, 5.901, -3.117], [2.078, 1.348, -3.117], [8.311, 10.455, -1.039], [8.311, 4.554, -1.039], [4.156, 10.455, -1.039], [4.156, 4.554, -1.039], [6.233, 8.852, -1.039], [6.233, 2.951, -1.039], [2.078, 8.852, -1.039], [2.078, 2.951, -1.039], [8.311, 0.0, 1.039], [6.233, 7.249, 1.039], [8.311, 5.901, 1.039], [6.233, 1.348, 1.039], [4.156, 0.0, 1.039], [2.078, 7.249, 1.039], [4.156, 5.901, 1.039], [2.078, 1.348, 1.039], [8.311, 10.455, 3.117], [8.311, 4.554, 3.117], [4.156, 10.455, 3.117], [4.156, 4.554, 3.117], [6.233, 8.852, 3.117], [6.233, 2.951, 3.117], [2.078, 8.852, 3.117], [2.078, 2.951, 3.117], [8.311, 0.0, 5.194], [6.233, 7.249, 5.194], [8.311, 5.901, 5.194], [6.233, 1.348, 5.194], [4.156, 0.0, 5.194], [2.078, 7.249, 5.194], [4.156, 5.901, 5.194], [2.078, 1.348, 5.194], [0.041, 10.343, 7.167], [4.091, 10.486, 7.289], [4.195, 4.521, 7.299], [6.182, 8.941, 7.158], [1.99, 3.076, 7.22], [2.114, 8.808, 7.243], [8.269, 4.717, 7.426], [6.319, 2.972, 7.291], [6.293, 1.037, 9.126], [0.088, 11.544, 9.278], [1.929, 1.35, 9.185], [4.235, 6.023, 9.269], [4.031, 11.882, 9.362], [2.11, 7.218, 9.299], [6.164, 7.528, 9.295], [8.185, 6.112, 9.702], [5.966, 9.02, 11.536], [2.678, 8.377, 11.561], [1.452, 2.116, 11.619], [6.551, 1.41, 11.625], [0.395, 10.575, 11.706], [4.31, 5.506, 11.726], [7.681, 4.22, 11.791], [4.128, 3.052, 11.76], [3.754, 11.469, 11.85], [8.169, 7.138, 12.037], [5.663, 4.362, 13.814], [1.854, 11.81, 13.808], [4.133, 9.752, 13.845], [1.05, 8.66, 13.88], [7.193, 10.808, 13.869], [4.785, 1.109, 13.866], [0.307, 5.416, 13.952], [3.382, 6.503, 13.93], [7.919, 2.329, 13.931], [2.661, 3.328, 13.985], [6.438, 7.582, 13.992], [2.364, 10.093, 15.022], [0.073, 0.457, 15.0], [5.378, 11.166, 15.012], [6.108, 2.565, 15.022], [3.079, 1.517, 15.043], [1.613, 6.892, 15.058], [6.9, 5.792, 15.075], [4.605, 7.939, 15.044], [7.615, 9.035, 15.061], [3.87, 4.746, 15.072], [0.867, 3.649, 15.114], [3.594, 11.534, 16.324], [6.613, 0.794, 16.312], [0.564, 10.45, 16.309], [1.337, 1.849, 16.319], [2.856, 8.335, 16.316], [5.103, 6.132, 16.324], [5.864, 9.404, 16.328], [4.378, 2.97, 16.342], [7.376, 4.02, 16.35], [2.079, 5.087, 16.384], [8.146, 7.26, 16.372], [4.095, 9.741, 17.633], [1.07, 8.675, 17.642], [6.36, 7.601, 17.653], [4.844, 1.147, 17.628], [1.829, 11.872, 17.628], [7.118, 10.819, 17.627], [5.6, 4.364, 17.646], [2.587, 3.294, 17.655], [7.864, 2.217, 17.637], [3.342, 6.53, 17.649], [0.31, 5.447, 17.652], [3.075, 1.515, 18.966], [0.049, 0.442, 18.967], [5.343, 11.157, 18.976], [3.836, 4.74, 18.979], [0.801, 3.658, 18.988], [6.09, 2.574, 18.968], [4.576, 7.939, 18.964], [1.556, 6.868, 18.98], [6.862, 5.812, 18.984], [2.305, 10.089, 18.952], [7.61, 9.049, 18.99], [3.569, 11.522, 20.216], [0.547, 10.447, 20.221], [5.828, 9.38, 20.225], [4.319, 2.944, 20.222], [1.301, 1.861, 20.216], [6.581, 0.793, 20.216], [5.078, 6.163, 20.229], [2.05, 5.094, 20.231], [7.333, 4.007, 20.222], [2.808, 8.307, 20.222], [8.093, 7.236, 20.224], [2.529, 3.298, 21.457], [7.84, 2.222, 21.468], [4.816, 1.158, 21.477], [3.304, 6.527, 21.492], [0.274, 5.435, 21.48], [5.571, 4.37, 21.469], [4.068, 9.737, 21.48], [1.03, 8.646, 21.466], [6.319, 7.595, 21.46], [1.782, 11.865, 21.448], [7.088, 10.81, 21.486], [3.044, 1.517, 22.8], [0.02, 0.434, 22.809], [5.313, 11.156, 22.809], [3.786, 4.73, 22.818], [0.76, 3.659, 22.804], [6.054, 2.577, 22.809], [4.54, 7.944, 22.806], [1.521, 6.885, 22.822], [6.813, 5.812, 22.81], [2.278, 10.085, 22.8], [7.576, 9.016, 22.821]]}}], "notes_on_the_results": {"notes": ["in cell 1 the two interfaces together are rich in the semiconductor's anions, as the search could choose among a face's endings and add atoms; a real contact with fewer to draw on could have another barrier", "the search could add or remove atoms at the chemical potentials given, as if from a reservoir, and the interface energy includes what that gained; had the two crystals been their only source, with pure elements left over or the alloy's proportions shifted, the same cells would give 1.54 J/m², or less if those elements reacted in turn"]}, "run_times": ["structure search with the learned potential PET-MAD, 5 runs (165 to 239 atoms): 658 to 1,379 s each on 16 vCPUs (AMD EPYC).", "r²SCAN relaxation in our DFT code (229 atoms): 524 s on 60 vCPUs (AMD EPYC).", "r²SCAN single point in our DFT code (229 atoms): 409 s on 60 vCPUs (AMD EPYC)."]}